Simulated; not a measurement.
{"material": "MgSe/In₀.₆₈₇₅Ga₀.₃₁₂₅P on InP(110)", "family": "junctions between semiconductors of different families", "design": {"substrate": "InP", "face": "110", "first": "MgSe", "second": "In0.6875Ga0.3125P"}, "junction": "MgSe/In₀.₆₈₇₅Ga₀.₃₁₂₅P on InP(110)", "substrate": "InP", "face": "110", "method": "VASP. Each layer is strained to the substrate's lattice and relaxed in r²SCAN+rVV10. Its band edges are HSE06's, plus the shift that spin–orbit coupling gives the valence edge in r²SCAN. A superlattice of the two, relaxed in r²SCAN, lines them up. An alloy's conduction edge is the centre of its lowest unfolded valley. Its valence edge comes from the centre of its cell's three top levels, split again by the standard three-band formula, with its parents' calculated splitting under this strain and the cell's own strength of spin–orbit coupling.", "check_against_measurements": {"summary": "Against 14 measured junctions between families, the barrier for holes missed by 0.38 eV on average and by up to 0.75. Ten have germanium or its tin alloy as one side, six of them from one laboratory, and all ten steps came out too large in size. Only two join a III–V to a II–VI, and both came out about 0.2 eV too small. The other two, with silicon and copper chloride, came out 0.6 eV too small, and silicon-rich layers were left out of these rules after that was seen. Ten were measured on (001), where the offset depends on the interface's make-up, and all were calculated on (110). Barriers for electrons missed by 0.34 on average, their changes were no better than predicting none, and the gaps weren't scored.", "properties": {"barrier for holes": {"bar": "missed, with values 0.38 eV off on average against a bar of 0.34, though its error in a change is 0.17 where predicting no change has 0.49", "least_change_taken_as_resolved": "0.65 eV"}}, "failed": {"barrier for electrons": "an error in a change of 0.34 eV, against a bar of 0.17 and 0.33 for predicting no change"}}, "limits": "The atoms are at rest and the interfaces abrupt. Each layer is taken as coherent and uniform, whether or not it could be grown so. This method's gaps are mostly too small, by up to about 0.3 eV in cubic III–V compounds, 0.5 in cubic II–VI ones and 0.9 in ZnO, so it can close a narrow gap that is really open. Real interfaces between families mix and dope each other, which is left out. Against the centre of the top levels in cells of 256 atoms, in r²SCAN without spin–orbit coupling, an alloy's valence edge was mostly within 0.04 eV, but up to 0.12 too low in alloys of very unlike anions, whose highest, partly localised level lay up to 0.18 above it. The small cell also mixes the valleys, so the conduction edge can lie 0.3 eV above the cell's lowest level, and is then uncertain by about 0.1.", "definition": "A barrier is the step in energy that a carrier meets in passing from the first layer into the second, as the mean of the superlattice's two interfaces. For electrons it is the second layer's conduction edge less the first's, and for holes the first layer's valence edge less the second's.", "barriers_eV": {"HSE06": {"electrons": -0.822, "holes": -1.588}, "HSE06 with spin–orbit coupling": {"electrons": -0.822, "holes": -1.482}}, "alignment_as_calculated": "of type I, with both carriers in the second layer", "first_layer": {"material": "MgSe", "cell": "four atoms", "unstrained_a_by_Vegards_law_A": 5.934, "mean_strain_in_plane_percent": -0.83, "strain_along_growth_axis_percent": 0.78, "mean_tensile_stress_in_plane_GPa": -0.6, "mean_bond_lengths_A": {"Mg–Se": 2.562}, "band_gap_eV": {"HSE06": 3.644, "HSE06 with spin–orbit coupling": 3.533}, "HSE06_valleys_above_conduction_edge_eV": {"Γ": [-0.0], "X": [0.62, 0.62, 0.6], "Δ": [0.81, 0.81, 0.79], "L": [1.65, 1.65, 1.58, 1.58]}, "r2SCAN_splitting_of_top_two_valence_bands_eV": 0.054, "structure_before_relaxing": {"cell_A": [[4.161, 0.0, 0.0], [0.0, 5.885, 0.0], [0.0, 0.0, 4.217]], "symbols": ["Mg", "Se", "Mg", "Se"], "positions_A": [[0.0, 0.0, 1.054], [0.0, 1.471, 3.163], [2.081, 2.942, 3.163], [2.081, 4.414, 1.054]]}, "structure_after_relaxing": {"cell_A": [[4.161, 0.0, 0.0], [0.0, 5.885, 0.0], [0.0, 0.0, 4.229]], "symbols": ["Mg", "Se", "Mg", "Se"], "positions_A": [[-0.0, 0.008, 1.057], [0.0, 1.463, 3.172], [2.081, 2.95, 3.172], [2.081, 4.406, 1.057]]}}, "second_layer": {"material": "In0.6875Ga0.3125P", "cell": "one special quasirandom structure of 32 atoms", "unstrained_a_by_Vegards_law_A": 5.744, "mean_strain_in_plane_percent": 2.45, "strain_along_growth_axis_percent": -1.46, "mean_tensile_stress_in_plane_GPa": 3.5, "mean_bond_lengths_A": {"Ga–P": 2.421, "In–P": 2.562}, "band_gap_eV": {"HSE06": 1.233, "HSE06 with spin–orbit coupling": 1.23}, "HSE06_valleys_above_conduction_edge_eV": {"Γ": [0.0], "L": [0.54, 0.54, 0.87, 0.86], "X": [0.95, 0.95, 0.85], "Δ": [0.98, 0.98, 0.93]}, "splitting_of_top_two_valence_bands_from_its_parents_under_this_strain_eV": 0.234, "small_cells_own_highest_level_above_the_valence_edge_eV": 0.015, "structure_before_relaxing": {"cell_A": [[8.323, 0.0, 0.0], [0.0, 11.77, 0.0], [0.0, 0.0, 8.006]], "symbols": ["In", "P", "In", "P", "Ga", "P", "In", "P", "In", "P", "In", "P", "In", "P", "Ga", "P", "In", "P", "In", "P", "In", "P", "In", "P", "In", "P", "Ga", "P", "Ga", "P", "Ga", "P"], "positions_A": [[0.0, 0.0, 1.001], [0.0, 1.471, 3.002], [2.081, 2.942, 3.002], [2.081, 4.414, 1.001], [0.0, 0.0, 5.004], [0.0, 1.471, 7.005], [2.081, 2.942, 7.005], [2.081, 4.414, 5.004], [0.0, 5.885, 1.001], [0.0, 7.356, 3.002], [2.081, 8.828, 3.002], [2.081, 10.299, 1.001], [0.0, 5.885, 5.004], [0.0, 7.356, 7.005], [2.081, 8.828, 7.005], [2.081, 10.299, 5.004], [4.161, 0.0, 1.001], [4.161, 1.471, 3.002], [6.242, 2.942, 3.002], [6.242, 4.414, 1.001], [4.161, 0.0, 5.004], [4.161, 1.471, 7.005], [6.242, 2.942, 7.005], [6.242, 4.414, 5.004], [4.161, 5.885, 1.001], [4.161, 7.356, 3.002], [6.242, 8.828, 3.002], [6.242, 10.299, 1.001], [4.161, 5.885, 5.004], [4.161, 7.356, 7.005], [6.242, 8.828, 7.005], [6.242, 10.299, 5.004]]}, "structure_after_relaxing": {"cell_A": [[8.323, 0.0, 0.0], [0.0, 11.77, 0.0], [0.0, 0.0, 8.005]], "symbols": ["In", "P", "In", "P", "Ga", "P", "In", "P", "In", "P", "In", "P", "In", "P", "Ga", "P", "In", "P", "In", "P", "In", "P", "In", "P", "In", "P", "Ga", "P", "Ga", "P", "Ga", "P"], "positions_A": [[-0.018, -0.106, 0.987], [0.0, 1.365, 3.111], [2.08, 2.927, 3.042], [2.068, 4.459, 1.002], [-0.013, -0.085, 5.024], [-0.012, 1.393, 6.9], [2.079, 2.935, 6.964], [2.185, 4.581, 5.002], [-0.019, 5.943, 0.977], [-0.104, 7.46, 3.0], [2.081, 8.799, 3.036], [2.092, 10.195, 0.906], [-0.018, 5.946, 5.022], [0.003, 7.543, 7.0], [2.072, 8.833, 6.966], [1.981, 10.308, 5.092], [4.178, -0.107, 0.983], [4.159, 1.432, 3.002], [6.241, 2.918, 3.045], [6.255, 4.427, 0.993], [4.176, -0.105, 5.019], [4.167, 1.459, 7.003], [6.241, 2.922, 6.965], [6.138, 4.55, 5.017], [4.181, 5.946, 0.981], [4.265, 7.403, 3.103], [6.248, 8.811, 3.037], [6.228, 10.116, 1.004], [4.183, 5.977, 5.02], [4.161, 7.486, 6.901], [6.251, 8.821, 6.971], [6.338, 10.228, 5.004]]}}, "superlattice_before_relaxing": {"cell_A": [[8.323, 0.0, 0.0], [0.0, 11.77, 0.0], [0.0, 0.0, 32.925]], "symbols": ["Mg", "Se", "Mg", "Se", "Mg", "Se", "Mg", "Se", "Mg", "Se", "Mg", "Se", "Mg", "Se", "Mg", "Se", "Mg", "Se", "Mg", "Se", "Mg", "Se", "Mg", "Se", "Mg", "Se", "Mg", "Se", "Mg", "Se", "Mg", "Se", "Mg", "Se", "Mg", "Se", "Mg", "Se", "Mg", "Se", "Mg", "Se", "Mg", "Se", "Mg", "Se", "Mg", "Se", "Mg", "Se", "Mg", "Se", "Mg", "Se", "Mg", "Se", "Mg", "Se", "Mg", "Se", "Mg", "Se", "Mg", "Se", "In", "P", "In", "P", "Ga", "P", "In", "P", "In", "P", "In", "P", "In", "P", "Ga", "P", "In", "P", "In", "P", "In", "P", "In", "P", "In", "P", "Ga", "P", "Ga", "P", "Ga", "P", "In", "P", "In", "P", "Ga", "P", "In", "P", "In", "P", "In", "P", "In", "P", "Ga", "P", "In", "P", "In", "P", "In", "P", "In", "P", "In", "P", "Ga", "P", "Ga", "P", "Ga", "P"], "positions_A": [[0.0, 0.008, 1.057], [0.0, 1.463, 3.172], [2.081, 2.95, 3.172], [2.081, 4.406, 1.057], [0.0, 0.008, 5.286], [0.0, 1.463, 7.4], [2.081, 2.95, 7.4], [2.081, 4.406, 5.286], [0.0, 0.008, 9.515], [0.0, 1.463, 11.629], [2.081, 2.95, 11.629], [2.081, 4.406, 9.515], [0.0, 0.008, 13.743], [0.0, 1.463, 15.858], [2.081, 2.95, 15.858], [2.081, 4.406, 13.743], [0.0, 5.893, 1.057], [0.0, 7.348, 3.172], [2.081, 8.835, 3.172], [2.081, 10.291, 1.057], [0.0, 5.893, 5.286], [0.0, 7.348, 7.4], [2.081, 8.835, 7.4], [2.081, 10.291, 5.286], [0.0, 5.893, 9.515], [0.0, 7.348, 11.629], [2.081, 8.835, 11.629], [2.081, 10.291, 9.515], [0.0, 5.893, 13.743], [0.0, 7.348, 15.858], [2.081, 8.835, 15.858], [2.081, 10.291, 13.743], [4.161, 0.008, 1.057], [4.161, 1.463, 3.172], [6.242, 2.95, 3.172], [6.242, 4.406, 1.057], [4.161, 0.008, 5.286], [4.161, 1.463, 7.4], [6.242, 2.95, 7.4], [6.242, 4.406, 5.286], [4.161, 0.008, 9.515], [4.161, 1.463, 11.629], [6.242, 2.95, 11.629], [6.242, 4.406, 9.515], [4.161, 0.008, 13.743], [4.161, 1.463, 15.858], [6.242, 2.95, 15.858], [6.242, 4.406, 13.743], [4.161, 5.893, 1.057], [4.161, 7.348, 3.172], [6.242, 8.835, 3.172], [6.242, 10.291, 1.057], [4.161, 5.893, 5.286], [4.161, 7.348, 7.4], [6.242, 8.835, 7.4], [6.242, 10.291, 5.286], [4.161, 5.893, 9.515], [4.161, 7.348, 11.629], [6.242, 8.835, 11.629], [6.242, 10.291, 9.515], [4.161, 5.893, 13.743], [4.161, 7.348, 15.858], [6.242, 8.835, 15.858], [6.242, 10.291, 13.743], [8.304, 11.664, 17.902], [0.0, 1.365, 20.026], [2.08, 2.927, 19.957], [2.068, 4.459, 17.917], [8.31, 11.685, 21.939], [8.311, 1.393, 23.815], [2.079, 2.935, 23.879], [2.185, 4.581, 21.916], [8.304, 5.943, 17.892], [8.219, 7.46, 19.915], [2.081, 8.799, 19.95], [2.092, 10.195, 17.821], [8.305, 5.946, 21.937], [0.003, 7.543, 23.915], [2.072, 8.833, 23.881], [1.981, 10.308, 22.007], [4.178, 11.663, 17.898], [4.159, 1.432, 19.917], [6.241, 2.918, 19.96], [6.255, 4.427, 17.908], [4.176, 11.665, 21.933], [4.167, 1.459, 23.918], [6.241, 2.922, 23.88], [6.138, 4.55, 21.932], [4.181, 5.946, 17.896], [4.265, 7.403, 20.018], [6.248, 8.811, 19.952], [6.228, 10.116, 17.919], [4.183, 5.977, 21.935], [4.161, 7.486, 23.816], [6.251, 8.821, 23.886], [6.338, 10.228, 21.918], [8.304, 11.664, 25.906], [0.0, 1.365, 28.031], [2.08, 2.927, 27.962], [2.068, 4.459, 25.922], [8.31, 11.685, 29.944], [8.311, 1.393, 31.82], [2.079, 2.935, 31.884], [2.185, 4.581, 29.921], [8.304, 5.943, 25.897], [8.219, 7.46, 27.92], [2.081, 8.799, 27.955], [2.092, 10.195, 25.826], [8.305, 5.946, 29.942], [0.003, 7.543, 31.92], [2.072, 8.833, 31.886], [1.981, 10.308, 30.012], [4.178, 11.663, 25.903], [4.159, 1.432, 27.922], [6.241, 2.918, 27.965], [6.255, 4.427, 25.913], [4.176, 11.665, 29.938], [4.167, 1.459, 31.923], [6.241, 2.922, 31.885], [6.138, 4.55, 29.937], [4.181, 5.946, 25.9], [4.265, 7.403, 28.023], [6.248, 8.811, 27.957], [6.228, 10.116, 25.923], [4.183, 5.977, 29.94], [4.161, 7.486, 31.821], [6.251, 8.821, 31.891], [6.338, 10.228, 29.923]]}, "superlattice_after_relaxing": {"cell_A": [[8.323, 0.0, 0.0], [0.0, 11.77, 0.0], [0.0, 0.0, 32.925]], "symbols": ["Mg", "Se", "Mg", "Se", "Mg", "Se", "Mg", "Se", "Mg", "Se", "Mg", "Se", "Mg", "Se", "Mg", "Se", "Mg", "Se", "Mg", "Se", "Mg", "Se", "Mg", "Se", "Mg", "Se", "Mg", "Se", "Mg", "Se", "Mg", "Se", "Mg", "Se", "Mg", "Se", "Mg", "Se", "Mg", "Se", "Mg", "Se", "Mg", "Se", "Mg", "Se", "Mg", "Se", "Mg", "Se", "Mg", "Se", "Mg", "Se", "Mg", "Se", "Mg", "Se", "Mg", "Se", "Mg", "Se", "Mg", "Se", "In", "P", "In", "P", "Ga", "P", "In", "P", "In", "P", "In", "P", "In", "P", "Ga", "P", "In", "P", "In", "P", "In", "P", "In", "P", "In", "P", "Ga", "P", "Ga", "P", "Ga", "P", "In", "P", "In", "P", "Ga", "P", "In", "P", "In", "P", "In", "P", "In", "P", "Ga", "P", "In", "P", "In", "P", "In", "P", "In", "P", "In", "P", "Ga", "P", "Ga", "P", "Ga", "P"], "positions_A": [[0.002, -0.053, 0.977], [-0.001, 1.385, 3.122], [2.078, 2.888, 3.164], [2.074, 4.434, 1.102], [-0.001, -0.039, 5.256], [-0.0, 1.407, 7.374], [2.08, 2.895, 7.381], [2.08, 4.345, 5.271], [-0.001, -0.048, 9.486], [-0.001, 1.402, 11.601], [2.08, 2.889, 11.583], [2.081, 4.357, 9.484], [-0.001, -0.055, 13.713], [-0.005, 1.405, 15.838], [2.077, 2.938, 15.847], [2.08, 4.335, 13.69], [0.0, 5.965, 1.062], [-0.003, 7.315, 3.23], [2.082, 8.771, 3.167], [2.085, 10.178, 1.011], [-0.001, 5.83, 5.299], [-0.001, 7.304, 7.387], [2.081, 8.786, 7.365], [2.081, 10.248, 5.26], [-0.001, 5.842, 9.485], [-0.002, 7.3, 11.585], [2.081, 8.778, 11.576], [2.08, 10.238, 9.473], [0.0, 5.816, 13.667], [-0.005, 7.328, 15.735], [2.08, 8.824, 15.811], [2.08, 10.237, 13.672], [4.158, -0.063, 1.078], [4.161, 1.4, 3.187], [6.244, 2.887, 3.173], [6.246, 4.443, 1.122], [4.162, -0.043, 5.29], [4.161, 1.413, 7.39], [6.242, 2.894, 7.382], [6.242, 4.345, 5.276], [4.162, -0.052, 9.486], [4.162, 1.408, 11.585], [6.242, 2.889, 11.574], [6.242, 4.358, 9.479], [4.161, -0.06, 13.679], [4.163, 1.418, 15.773], [6.242, 2.925, 15.806], [6.241, 4.342, 13.672], [4.159, 5.971, 0.972], [4.163, 7.3, 3.171], [6.24, 8.781, 3.138], [6.235, 10.184, 0.962], [4.162, 5.834, 5.269], [4.162, 7.299, 7.373], [6.242, 8.789, 7.366], [6.241, 10.243, 5.248], [4.162, 5.846, 9.486], [4.162, 7.295, 11.601], [6.241, 8.784, 11.605], [6.242, 10.233, 9.487], [4.16, 5.821, 13.7], [4.164, 7.315, 15.799], [6.24, 8.831, 15.883], [6.241, 10.232, 13.723], [8.306, 11.675, 18.086], [0.001, 1.472, 20.098], [2.08, 3.014, 19.957], [2.075, 4.445, 17.854], [8.311, 11.749, 21.982], [8.313, 1.458, 23.852], [2.082, 2.998, 23.897], [2.187, 4.649, 21.934], [8.295, 5.856, 17.972], [8.219, 7.519, 19.886], [2.08, 8.876, 19.951], [2.081, 10.284, 17.841], [8.309, 6.019, 21.938], [0.004, 7.601, 23.935], [2.073, 8.896, 23.908], [1.981, 10.364, 22.029], [4.175, 11.679, 17.996], [4.158, 1.525, 19.936], [6.241, 3.003, 19.955], [6.244, 4.391, 17.826], [4.176, 11.728, 21.946], [4.168, 1.517, 23.941], [6.242, 2.985, 23.897], [6.14, 4.621, 21.944], [4.185, 5.85, 18.057], [4.265, 7.473, 20.042], [6.249, 8.887, 19.995], [6.235, 10.197, 18.005], [4.183, 6.046, 21.963], [4.164, 7.549, 23.845], [6.254, 8.884, 23.921], [6.341, 10.288, 21.965], [8.307, 11.725, 25.938], [0.003, 1.428, 28.054], [2.083, 2.988, 27.988], [2.071, 4.517, 25.946], [8.31, 11.758, 29.975], [8.317, 1.431, 31.871], [2.087, 2.904, 31.816], [2.187, 4.645, 29.957], [8.306, 6.001, 25.925], [8.222, 7.506, 27.964], [2.082, 8.856, 27.987], [2.093, 10.256, 25.858], [8.305, 6.008, 30.013], [-0.002, 7.552, 32.03], [2.062, 8.797, 31.819], [1.981, 10.375, 30.045], [4.18, 11.726, 25.941], [4.161, 1.485, 27.975], [6.241, 2.98, 28.0], [6.255, 4.484, 25.941], [4.179, 11.738, 30.022], [4.16, 1.477, 32.057], [6.232, 2.896, 31.856], [6.137, 4.609, 29.989], [4.183, 6.002, 25.923], [4.266, 7.455, 28.043], [6.25, 8.861, 27.967], [6.232, 10.178, 25.95], [4.184, 6.044, 29.976], [4.16, 7.513, 31.866], [6.257, 8.787, 31.772], [6.34, 10.296, 29.916]]}, "run_times": ["r²SCAN+rVV10 relaxation of a strained layer in VASP, 2 runs (4 to 32 atoms): 126 to 2,215 s each on 16 vCPUs (Intel Xeon).", "r²SCAN and HSE06 levels of a strained layer in VASP, 2 runs (4 to 32 atoms): 70 to 2,003 s each on 16 vCPUs (AMD EPYC, Intel Xeon).", "r²SCAN levels of a strained layer, without and with spin–orbit coupling, in VASP, 2 runs (4 to 32 atoms): 43 to 657 s each on 16 vCPUs (Intel Xeon).", "r²SCAN relaxation of the superlattice in VASP (128 atoms): 2,263 s on 60 vCPUs (AMD EPYC)."]}